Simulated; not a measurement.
{"formula": "AgHf4N3", "space_group": "R-3m", "property": "orbital make-up of the electronic states", "method": {"name": "r²SCAN, with Löwdin's projections of the states", "program": "our DFT code", "known_error": "In our tests on 61 crystals, our DFT code and VASP agreed within 0.05 eV on a centre and 1 point on a share nine times in ten, but another choice of orbitals often changes a share by 10 to 60% of itself, and typically moves a centre by 0.1 eV, or by 0.3 for an early metal's d and 0.7 for a metal's p."}, "notes": ["Our DFT code projects the states on free atoms' orbitals, made orthogonal by Löwdin's method, and our own script averages over energy, so counts and shares are approximate.", "A shell's centre is the mean energy of the middle 80% of its filled states, over all its element's atoms, and its marks are the means around their 10% and 90% points. Its count includes its share of the bonds, so a formally empty shell has one too.", "What a shell has below the lowest energy that is counted, as in the 2s bands of N, O and F, is left out, so its count can be short.", "Energies are from the Fermi level, and states are counted down to −12 eV. A shell may have gaps between its marks, so its centre is a mean and needn't be a level. Weight in a distant band can pull a mark far out, and the centre too.", "Densities of states are of both spins, and are converged to about 5%, except beside narrow peaks and in dips. Those at the Fermi level are averaged over about 0.1 eV, so beside a steep edge they take in its tail.", "The rest of the states lies in shells that aren't named, such as most elements' outer s, or in no orbital, as between the atoms. Most metals' empty p shells aren't projected on, so their neighbours' counts and shares take in part of that weight.", "These states are calculated without spin–orbit coupling, which would split Hf 5d."], "structure": {"cell": {"a": 3.203, "c": 37.303}, "sites": [["Ag", "3a", 0, 0, 0], ["Hf", "6c", 0, 0, 0.1304], ["Hf", "6c", 0, 0, 0.3961], ["N", "3b", 0, 0, 0.5], ["N", "6c", 0, 0, 0.236]], "relaxed_in": "r²SCAN", "starting_structure": "a calculated one, made by putting other elements into a structure from the Materials Project or the Crystallography Open Database and relaxing it with the learned potential PET-OMat"}, "values": {"filled_shells": {"Ag 4d": {"electrons_per_atom": 9.7, "centre_eV": -4.95, "lower_mark_eV": -5.5, "upper_mark_eV": -4.0}, "Hf 5d": {"electrons_per_atom": 2.6, "centre_eV": -3.75, "lower_mark_eV": -7.2, "upper_mark_eV": -0.5}, "N 2p": {"electrons_per_atom": 4.1, "centre_eV": -5.95, "lower_mark_eV": -7.6, "upper_mark_eV": -4.2}}, "states_at_the_fermi_level_per_eV_per_atom": 0.21, "mean_states_per_eV_per_atom_in_ranges_from_the_fermi_level": {"−1.5 to 0 eV": 0.38, "−0.3 to 0 eV": 0.21, "0 to 0.3 eV": 0.25, "0 to 1.5 eV": 0.38}, "shares_at_the_fermi_level_percent": {"Hf 5d": 79, "N 2p": 9, "Ag 4d": 3, "the rest": 10}, "states_at_the_fermi_level_per_eV_per_atom_of_its_element": {"Ag 4d": 0.044, "Hf 5d": 0.33, "N 2p": 0.05}}, "ground_state": {"method": "r²SCAN", "program": "our DFT code", "energy_above_hull_meV_per_atom": 70, "magnetic_order": "none"}, "notes_on_the_results": {"notes": ["Within 1.5 eV of the Fermi level the density of states, per eV and atom and averaged over about 0.1 eV, is highest (0.55) at −0.55 eV. It stays above half of that from −1.58 to −0.28 eV, which reaches beyond those 1.5 eV. Within 1.5 eV of the Fermi level it is lowest (0.20) at −0.05 eV."]}, "run_times": {"this_property": ["Our DFT code, r²SCAN single point with density of states (8 atoms, 13×13×13 k-mesh, 24×24×24 k-mesh for the density of states): 58 s on 16 vCPUs (AMD EPYC)."]}}